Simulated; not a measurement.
{"formula": "Sb2Te2S", "space_group": "R-3m", "property": "Seebeck coefficient against doping and temperature", "of": {"carriers": "holes"}, "method": {"name": "Boltzmann equation at a constant relaxation time, on HSE06's bands with spin–orbit coupling, as our own script fitted them to its levels and r²SCAN's", "program": "The DFT code and BoltzTraP2 26.3.1", "known_error": "In our tests on five undoped semimetals at 300 K, it had the wrong sign in two, and missed the measured coefficients by 8 to 79 μV/K, while it gave another, Fe₂VAl, a false gap of about 1 eV. In later tests with the DFT code on ScAs and WSi₂, whose bands overlap by over 1 eV, it had the right signs, and missed their small coefficients by up to 7 μV/K. In our tests on 16 doped crystals with gaps under 1 eV in r²SCAN, it missed 66 measured coefficients by 20 μV/K in the median, and nine in ten by under 70. Our checks add no k-points between the lines that a note describes, so a value can occasionally be off by several times what they show, above all where many bands cross near an edge, as in a supercell."}, "notes": ["The undoped values hang on the gap, and the coefficient above all on the assumption that electrons and holes have the same relaxation time. At 300 K they hold only for a perfect crystal, since a real one's defects can outnumber so few carriers.", "Each mass is that of one parabolic band with as many holes and the same conductivity or Seebeck coefficient. Those are of the holes alone, and count the undoped crystal's own among them.", "The values without an axis are for grains of all orientations side by side.", "While one sign of carrier conducts, the coefficient depends on how the relaxation time changes with energy, and not on its length. The second set of values has scattering in proportion to the density of states, which in doped crystals missed measurements by more, nearly always falling short, and sometimes had the wrong sign.", "Doping only moves the Fermi level in the static crystal's bands, which is crude at 10²¹ per cm³. Phonon drag and polarons are left out, and whether the crystal can be so doped or so heated isn't calculated.", "The remaining notes are on the crystal's structure and ground state.", "Without spin–orbit coupling, a narrow gap in r²SCAN+rVV10 of a compound of Sb, Te, Hg or Tl can be too wide as well as too narrow.", "With spin–orbit coupling a gap in r²SCAN+rVV10 is usually too narrow, so it needn't be nearer the real one than the gap without."], "caution": "Some of these results are doubtful; see the notes after them.", "structure": {"cell": {"a": 4.156, "c": 30.055}, "sites": [["Sb", "6c", 0, 0, 0.3887], ["Te", "6c", 0, 0, 0.2199], ["S", "3a", 0, 0, 0]], "relaxed_in": "r²SCAN+rVV10", "starting_structure": "a calculated one from the Alexandria database"}, "values": {"net_doping_per_cm3": [1e+18, 1e+19, 1e+20, 1e+21], "seebeck_coefficient_microvolt_per_K": {"300 K": [185, 88, 92, null], "600 K": [186, 207, 166, null], "900 K": [32, 270, 229, 116]}, "seebeck_coefficient_with_scattering_by_density_of_states_microvolt_per_K": {"300 K": [96, 10, -25, null], "600 K": [55, 50, -9, null], "900 K": [-46, 43, 13, 2]}, "seebeck_coefficient_by_axis_microvolt_per_K": {"a": {"300 K": [184, 90, 90, null], "600 K": [161, 209, 165, null], "900 K": [-7, 258, 229, 119]}, "c": {"300 K": [190, 84, 97, null], "600 K": [266, 200, 169, null], "900 K": [223, 307, 227, 110]}}, "conductivity_over_relaxation_time_1e18_per_ohm_m_s": {"300 K": [0.25, 1.6, 10, null], "600 K": [0.25, 1.4, 9.8, null], "900 K": [0.74, 1.3, 8.8, 64]}, "conductivity_over_relaxation_time_by_axis_1e18_per_ohm_m_s": {"a": {"300 K": [0.27, 1.7, 12, null], "600 K": [0.28, 1.5, 11, null], "900 K": [0.91, 1.4, 9.9, 72]}, "c": {"300 K": [0.2, 1.3, 7.3, null], "600 K": [0.18, 1.1, 7.3, null], "900 K": [0.38, 0.92, 6.6, 47]}}, "undoped_seebeck_coefficient_microvolt_per_K": {"300 K": -65, "600 K": -46, "900 K": -23}, "undoped_seebeck_coefficient_with_scattering_by_density_of_states_microvolt_per_K": {"300 K": -93, "600 K": -67, "900 K": -60}, "undoped_seebeck_coefficient_by_axis_microvolt_per_K": {"a": {"300 K": -106, "600 K": -84, "900 K": -61}, "c": {"300 K": 115, "600 K": 140, "900 K": 181}}, "undoped_conductivity_over_relaxation_time_1e18_per_ohm_m_s": {"300 K": 0.015, "600 K": 0.2, "900 K": 0.75}, "undoped_conductivity_over_relaxation_time_by_axis_1e18_per_ohm_m_s": {"a": {"300 K": 0.018, "600 K": 0.25, "900 K": 0.94}, "c": {"300 K": 0.0085, "600 K": 0.1, "900 K": 0.35}}, "undoped_carriers_of_each_sign_per_cm3": {"300 K": 2.2e+16, "600 K": 4.8e+17, "900 K": 2.6e+18}, "fermi_level_below_the_valence_band_top_eV": {"300 K": [0.03, 0.14, 0.33, null], "600 K": [-0.04, 0.1, 0.28, null], "900 K": [-0.09, 0.01, 0.22, 0.48]}, "conductivity_mass_in_electron_masses": {"300 K": [0.11, 0.18, 0.27, null], "600 K": [0.17, 0.21, 0.29, null], "900 K": [0.25, 0.26, 0.32, 0.44]}, "seebeck_mass_in_electron_masses": {"300 K": [0.085, 0.14, 0.7, null], "600 K": [0.16, 0.24, 0.77, null], "900 K": [0.42, 0.48, 0.89, 1.4]}, "highest_power_factor_over_relaxation_time_1e10_W_per_m_K2_s": {"300 K": 17, "600 K": 50, "900 K": 87}, "doping_at_that_power_factor_per_cm3": {"300 K": 3e+20, "600 K": 5e+20, "900 K": 8e+20}, "seebeck_coefficient_at_that_power_factor_microvolt_per_K": {"300 K": 77, "600 K": 108, "900 K": 128}, "with_a_coefficient_of_at_least_100_microvolt_per_K": {"highest_power_factor_over_relaxation_time_1e10_W_per_m_K2_s": {"300 K": 1.1}, "doping_at_that_power_factor_per_cm3": {"300 K": 6e+18}, "seebeck_coefficient_at_that_power_factor_microvolt_per_K": {"300 K": 100}}, "gap_of_these_bands_eV": 0.15}, "ground_state": {"method": "r²SCAN+rVV10", "program": "dft", "energy_above_hull_meV_per_atom": 2, "magnetic_order": "none"}, "notes_on_the_results": {"notes": ["The bands are r²SCAN's, corrected by a fit to HSE06's own levels at 57 k-points. Near the edges the fit misses a point that is left out of it by about 6 meV, on average.", "The bands have a gap of 0.15 eV, against a gap of 0.02 eV in r²SCAN with spin–orbit coupling.", "Within 0.3 eV of their top, the valence bands have maxima at Γ (one valley).", "The sums count the calculated bands' states within 1.2 eV of the band edges, with BoltzTraP2's limit on the Fermi function's argument (fd._FD_XMAX) set to 60. For the second set, our script finds the mean squared velocity at each energy in bins of 0.005 meV, on up to eight randomly shifted k-meshes.", "BoltzTraP2 interpolated the bands from 860 k-points that symmetry leaves distinct, and misses further points near the edges by about 3 meV. The crystal's lattice planes lie up to 10.0 Å apart, so each k-point near a band edge was put on a line of 16 across the zone, at right angles to those planes. As a check, the sums were repeated with lines of half as many, and with a Fourier series that is smoother from one line to the next, and on a coarser mesh of the interpolated bands, each time with other random shifts. That changes the given tables of Seebeck coefficients and conductivities by 5% or less, with a coefficient's size taken as at least 86 μV/K and at most 500.", "The undoped crystal's own electrons and holes change the coefficient by 10 μV/K or more up to 10¹⁸ per cm³ at 600 K and up to 10¹⁹ at 900 K, and the second set's often at heavier doping and lower temperature too. Those values hang on the gap, and on giving electrons and holes the same relaxation time.", "A null Seebeck coefficient at one doping is where the Fermi level would lie over 0.5 eV beyond the gap, which wasn't calculated.", "The highest power factor is sought among the dopings of 10¹⁷ to 10²¹ per cm³ that give the coefficient the carriers' own sign, and leave the Fermi level within 0.5 eV of the gap. At 300 K its coefficient is under 100 μV/K in size, so the carriers' own conduction of heat would leave a poor thermoelectric."]}, "run_times": {"this_property": ["r²SCAN single point, 2 runs (5 atoms): 6 s (100 k-points) and 8 s (338 k-points) on 4 vCPUs (AMD EPYC).", "r²SCAN single point with band energies, 3 runs (5 atoms, 169 k-points): from 6 s (bands at 3 k-points) to 7 s (bands at 88 k-points) on 4 vCPUs (AMD EPYC), summing to 19 s.", "r²SCAN+SOC single point with band energies, 7 runs (5 atoms, 121 k-points): from 8 s (bands at 42 k-points) to 22 s (bands at 173 k-points) on 16 vCPUs, summing to 1.8 min.", "r²SCAN+SOC single point with band energies, 4 runs (5 atoms, 121 k-points): from 12 s (bands at 8 k-points) to 13 s (bands at 9 k-points) on 4 vCPUs (AMD EPYC), summing to 50 s.", "Gaussian-process model of a hybrid's correction to the bands, 4 runs: 1 to 2 s each on 4 vCPUs (Intel Xeon), summing to 6 s.", "HSE06+SOC single point with band energies, 3 runs (5 atoms, 49 k-points, light settings): from 60 s (bands at 15 k-points) to 82 s (bands at 19 k-points) on 16 vCPUs (AMD EPYC), summing to 3.6 min.", "BoltzTraP2, band interpolation and Boltzmann transport, 4 runs (5 atoms, 5 bands): from 26 s to 75 s (both of those: 860 irreducible k-points) on 4 vCPUs (Intel Xeon), summing to 3.4 min.", "BoltzTraP2, band interpolation and search for valleys (5 atoms, 5 bands, 175 irreducible k-points): 18 s on 4 vCPUs (Intel Xeon).", "Together these used 1.8 vCPU-hours."]}}